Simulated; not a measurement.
{"formula": "NbNiPt5", "space_group": "P4/mmm", "property": "plasma frequency and Fermi velocity", "method": {"name": "r²SCAN", "program": "The DFT code and BoltzTraP2 26.3.1", "known_error": "In our tests on 28 metals, its plasma frequencies missed the measured ones by 13% in the median and were mostly too high, most of all in the magnets Fe and FeSn, at 1.7 and 2.6 times the measured."}, "notes": ["BoltzTraP2 interpolated the bands from 192 irreducible k-points. The sums over the Fermi surface are at 300 K, without spin–orbit coupling. The plasma frequency is Drude's, unscreened. All electrons are taken to have one mean free path λ, which isn't calculated. Correlations that make electrons heavier are left out.", "These are the figures of the magnetic order that is given, and can change much with that order.", "The remaining notes are on the crystal's structure and ground state.", "r²SCAN can give a metal moments that are too large, or that the real one lacks, and can choose the wrong order."], "caution": "The crystal's structure or ground state is in some doubt; see the notes after the results.", "values": {"plasma_frequency_eV": 4.41, "rms_fermi_velocity_1e5_m_per_s": 4.36, "resistivity_times_mean_free_path_1e-16_ohm_m2": 12.1, "lowest_plasma_frequency_eV": 4.32, "highest_plasma_frequency_eV": 4.46, "resistivity_times_mean_free_path_along_best_axis_1e-16_ohm_m2": 12.0, "resistivity_times_mean_free_path_along_worst_axis_1e-16_ohm_m2": 12.3, "spin_polarisation_of_current_percent": -24}, "structure": {"cell": {"a": 3.959, "c": 6.947}, "sites": [["Nb", "1a", 0, 0, 0], ["Ni", "1d", 0.5, 0.5, 0.5], ["Pt", "1c", 0.5, 0.5, 0], ["Pt", "4i", 0, 0.5, 0.2792]], "relaxed_in": "r²SCAN", "starting_structure": "a calculated one from the Alexandria database"}, "ground_state": {"method": "r²SCAN", "program": "dft", "energy_above_hull_meV_per_atom": 50, "magnetic_order": "ferromagnetic", "kind_of_order_is_decided_in_this_method": false}, "notes_on_the_results": {"notes": ["The plasma frequency is 4.46 eV in the ab plane and 4.32 along c, with a root mean square of 4.41.", "The resistivity times λ is 12.0 × 10⁻¹⁶ Ω m² in the ab plane and 12.3 along c, with a harmonic mean of 12.1.", "The mean plasma frequency is 2.72 eV for the majority spin and 3.48 eV for the minority spin, which add in squares. In these sums the two spins have 0.23 and 0.38 states per eV and atom, with root-mean-square velocities of 4.36 and 4.36 × 10⁵ m/s. With one relaxation time, the current's spin polarisation is 24%, in favour of the minority spin.", "The remaining notes are on the crystal's structure and ground state.", "The magnetic order is undecided, since the lowest states are too close to rank with confidence."]}, "run_times": {"this_property": ["r²SCAN single point with band energies, 3 runs (7 atoms, 784 k-points, spin-polarised): from 15 s (bands at 75 k-points) to 28 s (bands at 192 k-points) on 16 vCPUs (Intel Xeon), summing to 67 s.", "BoltzTraP2, band interpolation and Boltzmann transport, 2 runs (7 atoms, 15 bands): 9 s (192 irreducible k-points) and 10 s (75 irreducible k-points) on 4 vCPUs (AMD EPYC).", "Together these used 19 vCPU-minutes."]}}